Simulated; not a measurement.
{"formula": "Zr5Mn4Cu", "space_group": "P4/mmm", "property": "relaxed structure and formation energy", "method": {"name": "r²SCAN", "program": "dft", "known_error": "On magnetic metals in our tests, it missed measured formation enthalpies by 0.08 eV per atom and volumes by 2% on average. Its competing phases and elements may have used any of our builds. Put on one zero, their energies agreed within 0.13 meV per atom in nine of ten, but about one magnetic run in fifty ended in another state."}, "notes": ["A learned potential took the relaxation's first steps, and DFT finished it. No distortion of lower symmetry was looked for, except any that an order of spins or orbitals brings, so the crystal may be unstable against one.", "The hull is built from a list of measured and predicted phases of these elements, in the same method. Most of those were relaxed by a learned potential and then loosely by DFT, which in a few left the potential's cell as it was.", "In our tests the cohesive energies of 22 transition metals missed by 0.4 eV per atom on average, and a compound carries its elements' errors in proportion.", "The states at the Fermi level are averaged over about 0.1 eV.", "A label such as Zr1 counts that element's sites, in the structure's order.", "The formation energy is relative to ω-Zr (lower in r²SCAN than its usual form), antiferromagnetic δ-Mn (lower in r²SCAN than its usual form) and fcc Cu.", "Our list of phases has no other structure of this formula, so none was compared.", "r²SCAN can give a metal moments that are too large, or that the real one lacks, and can choose the wrong order.", "r²SCAN's large moments on Mn made several metals' volumes over 5% too large in our tests."], "caution": "Some of these results are doubtful; see the notes after them.", "structure": {"cell": {"a": 3.144, "c": 18.923}, "sites": [["Zr", "1a", 0, 0, 0], ["Zr", "2g", 0, 0, 0.206], ["Zr", "2g", 0, 0, 0.4073], ["Mn", "2h", 0.5, 0.5, 0.1011], ["Mn", "2h", 0.5, 0.5, 0.3085], ["Cu", "1d", 0.5, 0.5, 0.5]], "relaxed_in": "r²SCAN", "before_relaxation": {"source": "a guess, made by putting other elements into a known structure and scaling its cell", "space_group": "P4/mmm", "cell": {"a": 3.198, "c": 16.032}, "sites": [["Zr", "1a", 0, 0, 0], ["Zr", "2g", 0, 0, 0.198], ["Zr", "2g", 0, 0, 0.389], ["Mn", "2h", 0.5, 0.5, 0.0989], ["Mn", "2h", 0.5, 0.5, 0.3002], ["Cu", "1d", 0.5, 0.5, 0.5]]}}, "values": {"formation_energy_eV_per_atom": -0.038, "energy_above_hull_meV_per_atom": 103, "cohesive_energy_eV_per_atom": 4.56, "band_gap_eV": 0.0, "states_at_fermi_level_per_eV_per_atom": 0.76, "unenhanced_sommerfeld_coefficient_mJ_per_K2_per_mol_of_atoms": 1.8, "density_g_per_cm3": 6.57, "volume_Å3_per_atom": 18.7, "magnetic_order": "antiferromagnetic", "kind_of_order_is_decided_in_this_method": true, "net_moment_μB_per_formula_unit": 0.0, "dimensions_of_bonding": 3, "is_polar": false, "nearest_neighbours_Å": {"Zr–Cu": 2.83, "Zr–Mn": 2.9}, "neighbours": {"Zr1": "8 Mn at 2.93 Å and 4 Zr at 3.14 Å [cuboctahedron]", "Zr2": "8 Mn (4 at 2.95 and 4 at 2.98 Å) and 4 Zr at 3.14 Å [cuboctahedron]", "Zr3": "4 Cu at 2.83 Å, 4 Mn at 2.90 Å and 5 Zr (4 at 3.14 and 1 at 3.51 Å)", "Mn1": "8 Zr (4 at 2.93 and 4 at 2.98 Å) and 4 Mn at 3.14 Å [cuboctahedron]", "Mn2": "8 Zr (4 at 2.90 and 4 at 2.95 Å) and 4 Mn at 3.14 Å [cuboctahedron]", "Cu": "8 Zr at 2.83 Å and 4 Cu at 3.14 Å [distorted cuboctahedron]"}, "shortest_distances_of_other_pairs_Å": {"Mn–Cu": 3.62}, "lowest_mixture_of_other_formulas": [{"formula": "ZrMn2", "space_group": "P6_3/mmc", "share_of_atoms": 0.6, "formation_energy_eV_per_atom": -0.171, "structure_is_from": "the Materials Project"}, {"formula": "Zr2Cu", "space_group": "I4/mmm", "share_of_atoms": 0.3, "formation_energy_eV_per_atom": -0.128, "structure_is_from": "the Materials Project"}, {"formula": "Zr", "share_of_atoms": 0.1}], "energy_above_that_mixture_meV_per_atom": 103}, "notes_on_the_results": {"notes": ["The crystal's relaxation moved far from the starting structure."]}, "run_times": {"relaxation_and_ground_state": ["The learned potential PET-OMat, first guess at the structure, which DFT may not use (10 atoms): 7 s on 4 vCPUs (AMD EPYC).", "r²SCAN single point, 3 runs (10 atoms, spin-polarised): from 23 s (50 k-points) to 67 s (288 k-points, light settings) on 4 vCPUs (AMD EPYC), summing to 2.6 min.", "r²SCAN single point, 2 runs (20 atoms, 144 k-points, spin-polarised, light settings): 29 to 60 s each on 16 vCPUs (AMD EPYC).", "r²SCAN relaxation, 7 runs (spin-polarised): from 16 s (10 atoms, 196 k-points, 4 steps) to 75 s (20 atoms, 98 k-points, 9 steps) on 16 vCPUs (AMD EPYC), summing to 3.9 min.", "r²SCAN single point, 8 runs (10 atoms, spin-polarised, light settings): from 20 s to 39 s (both of those: 288 k-points) on 4 vCPUs (AMD EPYC), summing to 3.8 min.", "r²SCAN single point, 24 runs (spin-polarised): from 12 s (20 atoms, 144 k-points, light settings) to 77 s (40 atoms, 108 k-points, light settings) on 16 vCPUs (AMD EPYC), summing to 9.5 min.", "r²SCAN single point with band energies (20 atoms, 242 k-points, bands at 104 k-points, spin-polarised): 59 s on 16 vCPUs (AMD EPYC).", "Together these used 4.7 vCPU-hours."]}}